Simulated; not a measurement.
{"formula": "Cu6MnCm4S10", "space_group": "P-1", "property": "electric field gradients and quadrupole couplings", "method": {"name": "r²SCAN", "program": "dft", "known_error": "In our tests on 74 crystals, none a known magnet or with a U, 83 quadrupole couplings lay typically 10% from the measured ones, but small ones can be far off, and in four salts with nearly degenerate d orbitals Fe's Mössbauer splittings were mostly 1.6 to 3 times too large."}, "notes": ["The gradients are for atoms at rest. Vzz is the tensor's principal value of largest size. A coupling is the size of eQVzz/h, for the isotope's tabulated quadrupole moment Q (Stone, IAEA, INDC(NDS)-0833, 2021). A site's number counts its element's sites in the structure's order.", "Spin–orbit coupling is left out, which can move the gradients at and beside Cm. In our tests it moved some heavy elements' by next to nothing, and Bi's in Bi₂Se₃ by over half.", "The gradients are those of the magnetic state, whose order, uneven filling of the orbitals or slight distortion can give a site a gradient or an asymmetry that the structure's symmetry forbids. Where it makes a site's atoms differ, the largest is given. An NQR line leaves out the hyperfine field of that order, which would split it.", "The remaining notes are on the crystal's structure and ground state.", "Nearly all the compounds of Cm from which the hull is built are copies of like elements' compounds, so a missing competing phase is likelier than usual.", "r²SCAN can choose the wrong magnetic order, or give one to a crystal that really has none."], "caution": "Some of these results are doubtful; see the notes after them.", "values": {"sites": {"Cu1": {"Vzz_1e21_V_per_m2": -0.71, "asymmetry": 0.62, "Vzz_axis": "at 33° to its shortest bond (to S)", "isotope": "63Cu", "quadrupole_coupling_size_MHz": 3.78, "highest_NQR_line_MHz": 2.01}, "Cu2": {"Vzz_1e21_V_per_m2": -1.34, "asymmetry": 0.66, "Vzz_axis": "at 87° to its shortest bond (to S)", "isotope": "63Cu", "quadrupole_coupling_size_MHz": 7.14, "highest_NQR_line_MHz": 3.82}, "Cu3": {"Vzz_1e21_V_per_m2": -1.53, "asymmetry": 0.91, "Vzz_axis": "at 86° to its shortest bond (to S)", "isotope": "63Cu", "quadrupole_coupling_size_MHz": 8.16, "highest_NQR_line_MHz": 4.61}, "Mn": {"Vzz_1e21_V_per_m2": -2.53, "asymmetry": 0.8, "isotope": "55Mn", "quadrupole_coupling_size_MHz": 20.2, "highest_NQR_line_MHz": 5.52}, "Cm1": {"Vzz_1e21_V_per_m2": null}, "Cm2": {"Vzz_1e21_V_per_m2": null}, "S1": {"Vzz_1e21_V_per_m2": 6.65, "asymmetry": 0.35, "isotope": "33S", "quadrupole_coupling_size_MHz": 11.2, "highest_NQR_line_MHz": 5.69}, "S2": {"Vzz_1e21_V_per_m2": 5.97, "asymmetry": 0.6, "isotope": "33S", "quadrupole_coupling_size_MHz": 10.0, "highest_NQR_line_MHz": 5.3}, "S3": {"Vzz_1e21_V_per_m2": -1.93, "asymmetry": 0.37, "isotope": "33S", "quadrupole_coupling_size_MHz": 3.25, "highest_NQR_line_MHz": 1.66}, "S4": {"Vzz_1e21_V_per_m2": 3.87, "asymmetry": 0.59, "isotope": "33S", "quadrupole_coupling_size_MHz": 6.49, "highest_NQR_line_MHz": 3.43}, "S5": {"Vzz_1e21_V_per_m2": 4.09, "asymmetry": 0.78, "isotope": "33S", "quadrupole_coupling_size_MHz": 6.87, "highest_NQR_line_MHz": 3.77}}}, "structure": {"cell": {"a": 6.497, "b": 7.134, "c": 8.713, "alpha": 83.75, "beta": 74.45, "gamma": 89.92}, "sites": [["Cu", "2i", 0.0638, 0.8417, 0.5507], ["Cu", "2i", 0.1558, 0.3987, 0.0728], ["Cu", "2i", 0.278, 0.6966, 0.1555], ["Mn", "1a", 0, 0, 0], ["Cm", "2i", 0.2255, 0.4283, 0.6692], ["Cm", "2i", 0.4339, 0.0887, 0.2551], ["S", "2i", 0.0291, 0.9094, 0.2829], ["S", "2i", 0.1781, 0.4064, 0.3339], ["S", "2i", 0.1986, 0.69, 0.909], ["S", "2i", 0.369, 0.2005, 0.9217], ["S", "2i", 0.4208, 0.7716, 0.4999]], "relaxed_in": "r²SCAN", "starting_structure": "a guess, made by putting other elements into another crystal's structure, with its cell estimated from like compounds, by learned potentials and a fit to DFT's volumes"}, "ground_state": {"method": "r²SCAN", "program": "dft", "energy_above_hull_meV_per_atom": 12, "magnetic_order": "antiferromagnetic"}, "notes_on_the_results": {"notes": ["In 10²¹ V/m², Vzz comes out as −19.7 (asymmetry 0.60) at Cm1 and −19.0 (asymmetry 0.52) at Cm2. That isn't given as a value, since the f shell may be partly filled, and this calculation can't be relied on for which of its orbitals are filled.", "By Löwdin's projections, Cu1's d orbitals hold 9.78 electrons, and dxy + dx²−y² − (dxz + dyz)/2 − dz² is +0.02, with z along the axis of Vzz; Cu2's d orbitals hold 9.78 electrons, and dxy + dx²−y² − (dxz + dyz)/2 − dz² is −0.05, with z along the axis of Vzz; Cu3's d orbitals hold 9.79 electrons, and dxy + dx²−y² − (dxz + dyz)/2 − dz² is −0.02, with z along the axis of Vzz. These counts move charge from anions to cations, so they compare only between sites with like neighbours, and to about 0.03 electron. A positive imbalance makes Vzz more positive, but uneven p orbitals, which aren't counted, often outweigh it.", "Where the asymmetry is near 1, Vzz's sign and axis say little.", "The remaining notes are on the crystal's structure and ground state.", "Without a U, the gap in r²SCAN of a compound with moments on an open d shell can be several times too narrow."]}, "run_times": {"this_property": ["r²SCAN single point with electric field gradients (42 atoms, 60 k-points, spin-polarised): 3.8 min on 16 vCPUs (Intel Xeon).", "r²SCAN single point (42 atoms, 60 k-points, spin-polarised): 3.7 min on 16 vCPUs (Intel Xeon).", "Together these used 2.0 vCPU-hours."]}}